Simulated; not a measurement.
{"property": "capture of carriers at a defect's level", "host": "α-quartz SiO₂", "formula": "SiO2", "space_group": "P3_221", "defect": "Sc on a site of Si", "symbol": "Sc_Si", "level": "(+1/0)", "series": ["Capture at the levels of Sc_Si in α-quartz SiO₂", "Capture at the (+1/0) level of Sc_Si in α-quartz SiO₂, alone and with a neighbouring defect", "Capture at the (+1/0) level of defects on a site of Si in α-quartz SiO₂", "Capture at the (+1/0) level of Sc on a cation's site, in several hosts"], "method": "Every value is calculated by DFT, and not measured, in our plane-wave PAW DFT code. Each is under its method's name: the screened hybrid HSE06; DD-r²SCAN, which is r²SCAN with a share of 1/ε∞ = 0.417 of unscreened exact exchange; the middle-range hybrid HISS; or plain r²SCAN, whose gap is too narrow. The cell has 144 sites, on r²SCAN's lattice, with one mean-value k-point and smooth cutoffs centred on 510 eV (HSE06 and HISS) and 540 eV (DD-r²SCAN and r²SCAN). Each charge's start came from a search of many sites, shapes and spins in r²SCAN and HSE06. HSE06 relaxed those starts. To find two states that a downhill path joins, one charge's structure is then given the other charge and relaxed. Each method relaxed both states at those spins, and followed each along the line through the minima, with closed shells kept unpolarised. Lower electronic states were searched for at both minima's structures, and not at the other points. The points take a looser SCF tolerance than the default, which moved a test's energy by under 0.2 meV. Where the carrier leaves its orbital on the defect, the difference of the two curves is extended as a straight line. Levels have Kumagai and Oba's correction (Phys. Rev. B 89, 195205), and count from that method's own band edges. The ions beyond the cell are added, as a second vibration that a point charge displaces, to the relaxation energies, Huang–Rhys factors, light, barriers and cross-sections. Cross-sections follow Alkauskas, Yan and Van de Walle (Phys. Rev. B 90, 075202), on each method's anharmonic curves. All take HSE06's electron–phonon coupling with the bands within 26 meV of the edge, uncorrected for the cell's charge, and a point charge's Sommerfeld factor at HSE06's harmonic mean mass. That analysis is by our own code. There is no spin–orbit coupling, dispersion term, vibrational entropy or narrowing of the gap by vibrations.", "lab_check": {"result": "This kind missed most of the marks that were set before it was compared with measurements. Only its levels passed. The figures are HSE06's, mostly for Si, Ge and GaN, and no gate oxide or silicon nitride was checked.", "levels": "Passed in HSE06 and DD-r²SCAN, and missed in the other two. 55 of 57 were found, and missed by 0.13 eV on average (10% of the gap), and by up to 0.67. DD-r²SCAN's missed by 0.13, HISS's by 0.18 and r²SCAN's by 0.28. Differences within a host missed by 0.14 eV, which is 90% of their mean size, though those over 0.2 eV had the right sign in 93% of pairs. The only three in oxides (Ga₂O₃ and ZnO) were all about 0.4 eV too shallow (34 to 71% of their depth). HSE06's gaps of GaN and AlN are 8% too narrow, and the other hybrids' 5 to 16% too wide. Oxides' gaps may be further off.", "relaxation_energies": "Missed. 20 were too large by 0.17 eV on average (53% of the measured mean), as an offset and not a factor, and the other hybrids' were larger still. In GaN about 0.07 eV of that comes from how the measured ones are defined. Changes within a host were good to 28%, and those over 0.1 eV had the right sign in 96% of pairs. Ten phonon energies were 37% too low, largely as they leave out the ions beyond the cell.", "light": "Missed. All 16 energies were too low, by 0.45 eV on average (17%; DD-r²SCAN's missed by 12% and HISS's by 11%) and by up to 1.3 in ZnO, though changes over 0.2 eV within a host all had the right sign. Ten widths in GaN were within 11% on average, but their order was unreliable.", "cross_sections": "Missed badly. 30 of 44 got a value. The 16 that release under three times their relaxation energy were off by a median factor of 10, and by up to 10⁵. The other 14 were off by a median factor of about 6,000, and by up to 10¹⁰ or more, nearly all too low, as were all 7 at attractive centres.", "barriers": "Missed. The cross-sections' own had a value for only 11, which missed by 0.02 eV on average, or as much as their size. Of the 16 classical barriers on the curves, 8 were under 0.1 eV, and the rest were 0.12 to 2.3 eV. So a high barrier or a small cross-section here doesn't show that the real capture is slow."}, "known_error": "A random sample, of 69 levels of 25 defects, was repeated in HSE06 in a cell about twice as large, at one k-point. In gaps over 2 eV the levels moved by 0.3% of the gap on average, the relaxation energies by 1.5% of their mean and the barriers by 5% of theirs. In narrower gaps those were 1.3%, 7% and 27%, the last mostly in a few cases. Cross-sections typically moved under twofold, but at worst by over 10⁵ (in Ge). By the later, fuller set of those repeats, about one in nine distances between the minima, and one in seven Huang–Rhys factors, moved by 10% or more. Searching 26 crossings in all coordinates changed their barriers by about 20% of their mean, and lowered 5 by over 0.1 eV. In a small cell, VASP's HSE06 repeated 172 sums of the two relaxation energies to 0.3% of their mean in the wider gaps, and to 0.5% in the narrower. In one more it ended in another electronic state, and was 55% higher. A barrier that rests on an extended curve is rough. Searching 47 defects again, with three times the random moves, found a state that was over 0.1 eV lower at 5 of their 154 stable charges (3%), all in oxides.", "definitions": "Q is the mass-weighted distance along the straight line from the higher charge's minimum (x = 0) to the lower's (x = 1). A charge's relaxation energy is its energy at the other's structure above its own minimum. Its phonon energy is from the cell's curvature along Q about that minimum, and its Huang–Rhys factor counts the phonons in its relaxation. A barrier on the curves is the least classical energy at which the two states meet, with the carrier at its band's edge. Tunnelling or a crossing off the line can make a real activation energy far lower, and a repulsive centre's field adds to it. Marcus's is (released − λ)²/4λ, for the mean relaxation energy λ, where the two are within twofold. A capture is inverted if it releases more than the final charge's relaxation energy. Light's energies are vertical ones, between the level and that band's edge. They're given where they lie in the gap and both charges keep the carrier on the defect, and don't show that it glows. A width is at half height, for a Gaussian. It takes one vibration along the line for all those in the cell, and so is narrower than they would give wherever soft and stiff ones both take part. A cross-section is for direct capture by many phonons alone, into one final structure, and is the coefficient over √(3kT/m), with the density-of-states mass. It leaves out capture through excited or hydrogen-like states, other vibrations, Auger capture and light, so a real one can be far larger. The carrier is taken to be in its band, though many oxides trap holes by themselves. A host's atom between the sites, with an empty site beside it, has sometimes just swung aside by about 1 Å, with its bonds whole. A small v is a vacancy.", "notes_with_values_in_HSE06_unless_they_name_another_method": ["Some of these results are doubtful; see the notes after them."], "band_gap_eV": {"HSE06": 7.82, "DD-r²SCAN": 10.58, "HISS": 8.97, "r²SCAN": 6.61}, "level_above_valence_band_eV": {"HSE06": 0.39, "DD-r²SCAN": 2.07, "HISS": 0.95, "r²SCAN": -0.15}, "distance_between_the_minima_u½Å": {"HSE06": 1.88, "DD-r²SCAN": 1.96, "HISS": 1.92, "r²SCAN": 1.06}, "longest_move_of_an_atom_Å": {"HSE06": 0.16, "DD-r²SCAN": 0.18, "HISS": 0.18, "r²SCAN": 0.06}, "part_of_each_relaxation_energy_from_ions_beyond_the_cell_eV": 0.33, "states": [{"charge": 1, "net_spin_μB": 2, "structure_in_HSE06": "One Sc lies 0.33 Å from a 4-fold site of Si, with 4 O at 1.84 to 2.09 Å.", "relaxation_is_a_rough_one_from_an_extended_curve_in": "HSE06 and r²SCAN", "relaxation_energy_eV": {"HSE06": 1.05, "DD-r²SCAN": 1.5, "HISS": 1.29, "r²SCAN": 0.4}, "phonon_energy_meV": {"HSE06": 42, "DD-r²SCAN": 48, "HISS": 48, "r²SCAN": 22}, "Huang_Rhys_factor": {"HSE06": 20.0, "DD-r²SCAN": 27.0, "HISS": 23.0, "r²SCAN": 5.6}}, {"charge": 0, "net_spin_μB": 1, "structure_in_HSE06": "One Sc lies 0.36 Å from a 4-fold site of Si, with 4 O at 1.88 to 2.12 Å.", "relaxation_energy_eV": {"HSE06": 1.2, "DD-r²SCAN": 1.67, "HISS": 1.61, "r²SCAN": 0.44}, "phonon_energy_meV": {"HSE06": 53, "DD-r²SCAN": 59, "HISS": 58, "r²SCAN": 28}, "Huang_Rhys_factor": {"HSE06": 19.0, "DD-r²SCAN": 25.0, "HISS": 25.0, "r²SCAN": 6.4}}], "electron_capture": {"reaction": "Sc_Si(+1) + e⁻ → Sc_Si(0)", "centre": "attractive", "energy_released_eV": {"HSE06": 7.44, "DD-r²SCAN": 8.51, "HISS": 8.03, "r²SCAN": 6.76}, "barrier_rests_on_an_extended_curve_in": "HSE06, DD-r²SCAN, HISS and r²SCAN", "barrier_on_the_curves_eV": {"HSE06": "over 2.5", "DD-r²SCAN": "over 2.5", "HISS": "over 2.5", "r²SCAN": "over 2.5"}, "Marcus's_barrier_eV": {"HSE06": "over 2.5", "DD-r²SCAN": "over 2.5", "HISS": "over 2.5", "r²SCAN": "over 2.5"}, "emitted_light_eV": {"HSE06": 6.24, "DD-r²SCAN": 6.85, "HISS": 6.41, "r²SCAN": 6.32}, "its_width_at_0_K_eV": {"HSE06": 0.59, "DD-r²SCAN": 0.78, "HISS": 0.76, "r²SCAN": 0.5}, "absorbed_light_that_frees_the_carrier_eV": {"DD-r²SCAN": 10.02}, "doubts_on_the_cross_section": "In HSE06 the capture releases over three times its relaxation energy, where one vibration gives far too little, and other routes usually take over. An attractive centre often captures much faster through its hydrogen-like states.", "direct_multiphonon_cross_section_at_300_K_cm²": {"HSE06": "under 1e-24", "DD-r²SCAN": "under 1e-24", "HISS": "under 1e-24", "r²SCAN": "under 1e-24"}, "in_HSE06": {"coupling_eV_per_u½Å": 0.0082, "coupling_taken_at": "Sc_Si(+1)", "Sommerfeld_factor_at_300_K": 25.0}}, "hole_capture": {"reaction": "Sc_Si(0) + h⁺ → Sc_Si(+1)", "centre": "neutral", "energy_released_eV": {"HSE06": 0.39, "DD-r²SCAN": 2.07, "HISS": 0.95, "r²SCAN": -0.15}, "barrier_rests_on_an_extended_curve_in": "HSE06, DD-r²SCAN and HISS", "barrier_on_the_curves_eV": {"DD-r²SCAN": 0.07, "HISS": 0.04}, "Marcus's_barrier_eV": {"HSE06": 0.12, "DD-r²SCAN": 0.04, "HISS": 0.04, "r²SCAN": 0.19}, "emitted_light_eV": {"DD-r²SCAN": 0.56}, "absorbed_light_that_frees_the_carrier_eV": {"HSE06": 1.58, "DD-r²SCAN": 3.73, "HISS": 2.56, "r²SCAN": 0.29}, "direct_multiphonon_cross_section_at_300_K_cm²": {"HSE06": 4.8e-16, "DD-r²SCAN": 4.9e-15, "HISS": 5e-15, "r²SCAN": 2.6e-18}, "its_range_among_the_hybrids_in_decades": 1.0, "in_HSE06": {"coupling_eV_per_u½Å": 0.035, "coupling_taken_at": "Sc_Si(+1)", "Sommerfeld_factor_at_300_K": 1.0, "coefficient_at_300_K_cm³_per_s": 2.7e-09, "cross_section_cm²": {"150 K": 3.7e-16, "450 K": 6.8e-16}, "its_activation_energy_near_300_K_eV": 0.02}}, "agreement_between_methods": {"the_level_lies": {"in the gap's lower half": "HSE06, DD-r²SCAN and HISS", "outside the gap": "r²SCAN"}, "the_lower_barrier_on_the_curves_is": {"the hole's": "HSE06, DD-r²SCAN, HISS and r²SCAN"}, "the_electron's_capture_is": {"inverted": "HSE06, DD-r²SCAN, HISS and r²SCAN"}, "the_hole's_capture_is": {"not inverted": "HSE06, HISS and r²SCAN", "inverted": "DD-r²SCAN"}, "range_of_λ_among_the_hybrids_as_percent_of_its_mean": 33}, "atoms_in_HSE06": {"orbital_that_takes_the_carrier": "By Löwdin's projections at x = 0.5 and one k-point, which can make like atoms differ, it has 56% on O3 (mostly p), 12% on O6 (mostly p) and 7% on O7 (mostly p), and 5% on the half of the atoms that is furthest from the defect.", "bonds_and_near_distances_that_change_most_Å_from_+1_to_0": ["O3–Sc1 2.071 → 1.885", "Si1–O3 1.671 → 1.581", "O1–Sc1 1.844 → 1.889", "O2–Sc1 1.866 → 1.908", "Si2–O6 1.635 → 1.601", "Si1–O5 1.587 → 1.621"], "columns": "atom | place at x = 0, in Å from the defect's middle | move to x = 1, in Å | moments at x = 0 and 1, in μB | Bader charges likewise", "nearest_atoms": ["Sc1 | 0.00 0.00 0.00 | -0.03 0.05 -0.02 | 0.02 0.00 | 2.14 2.15", "O1 | -0.95 -1.46 -0.62 | -0.08 0.02 0.02 | 0.01 0.00 | -1.49 -1.53", "O2 | 1.29 0.65 -1.18 | 0.04 -0.04 -0.06 | 0.06 0.06 | -1.46 -1.49", "O3 | -1.13 1.43 0.98 | 0.12 -0.06 -0.08 | 0.75 0.01 | -0.95 -1.53", "O4 | 1.32 -0.64 1.49 | 0.04 0.02 -0.05 | 0.76 0.77 | -0.94 -0.94", "Si1 | -0.77 2.61 2.11 | -0.01 -0.12 -0.10 | 0.02 0.00 | 3.33 3.34", "O5 | 0.76 2.59 2.53 | -0.01 0.00 -0.02 | 0.00 0.00 | -1.67 -1.68", "O6 | -1.67 2.01 3.29 | 0.03 0.06 0.03 | 0.10 0.00 | -1.60 -1.68", "O7 | -1.21 3.90 1.30 | -0.05 0.00 0.08 | 0.06 0.00 | -1.63 -1.67", "Si2 | -3.23 2.11 3.79 | 0.05 0.03 -0.01 | 0.00 0.00 | 3.35 3.35"]}, "curves_in_HSE06": {"columns": "x | Q in u½Å | the cell's energy in eV above its own minimum, of Sc_Si(+1) | of Sc_Si(0). Brackets mark a point that the curve leaves out, as one charge's electrons are changing their state there or before it, and a dash one that wasn't obtained.", "points": ["-1.90 | -3.56 | 2.587 | –", "-1.37 | -2.58 | 1.389 | –", "-0.89 | -1.67 | 0.593 | (2.039)", "-0.44 | -0.82 | 0.146 | 1.415", "0.00 | 0.00 | 0.000 | 0.865", "0.25 | 0.47 | 0.047 | 0.553", "0.50 | 0.94 | 0.174 | 0.270", "0.75 | 1.41 | (0.331) | 0.071", "1.00 | 1.88 | (0.473) | 0.000", "1.35 | 2.55 | (0.716) | 0.157", "1.69 | 3.17 | (1.179) | 0.617", "2.02 | 3.79 | – | 1.417", "2.35 | 4.42 | – | 2.619"]}, "host_crystal": {"primitive_cell_Å": ["4.9192 0.0000 0.0000", "-2.4596 4.2602 0.0000", "0.0000 0.0000 5.4160"], "supercell_matrix": [[-2, 1, 0], [-2, -3, 0], [2, 1, 2]], "nearest_image_Å": 13, "means_over_directions_in_r²SCAN": {"optical_permittivity": 2.4, "static_permittivity": 4.5, "mean_longitudinal_optical_phonon_meV": 124}, "masses_of_one_band_and_valley_in_HSE06": {"electron": {"density_of_states": 0.49, "harmonic_mean": 0.49}, "hole": {"density_of_states": 4.2, "harmonic_mean": 3.0}}}, "notes_on_the_results": {"notes_with_values_in_HSE06_unless_they_name_another_method": ["This Sc_Si(+1) lies 0.03 eV above the lowest that was found at that charge. The level between the two charges' lowest states is at 0.42 eV from the valence band's edge.", "The search for starts, in HSE06 or r²SCAN, met a state well under its own lowest Sc_Si(+1), at this charge or another, in which the host had rearranged further or another defect had formed. That state wasn't taken as a start.", "When the lowest Sc_Si(+1) was given an electron, it relaxed to a state 0.18 eV above the lowest Sc_Si(0).", "In HSE06 the carrier moves to other atoms on the way to the conduction band, and the curves follow it. Its first orbital might give a lower barrier.", "In HSE06 and HISS the carrier changes its orbital on the defect between the minima. The curves keep to one orbital, so barriers beyond that change are less sure.", "In r²SCAN the level lies outside the gap, so one of the two charges would give up its carrier to a band.", "A level that involves a strongly relaxed state can depend on the cell. "]}, "run_times": ["HSE06 relaxation and search for lower electronic states in our DFT code, 4 runs (144 atoms): 21 to 61 s each on one H200.", "HSE06 in our DFT code: both charges' relaxations, the points of both curves, and the searches for lower electronic states (144 atoms): 159 s on one H200.", "HSE06 relaxation of the perfect supercell, and band edges in the primitive cell, in our DFT code (144 atoms): 15 s on one H200.", "HSE06 electron–phonon couplings with the band edges in our DFT code (144 atoms): 138 s on one H200.", "DD-r²SCAN in our DFT code: both charges' relaxations, the points of both curves, and the searches for lower electronic states (144 atoms): 302 s on one H200.", "DD-r²SCAN relaxation of the perfect supercell, and band edges in the primitive cell, in our DFT code (144 atoms): 14 s on one H200.", "HISS in our DFT code: both charges' relaxations, the points of both curves, and the searches for lower electronic states (144 atoms): 209 s on one H200.", "HISS relaxation of the perfect supercell, and band edges in the primitive cell, in our DFT code (144 atoms): 24 s on one H200.", "r²SCAN in our DFT code: both charges' relaxations, the points of both curves, and the searches for lower electronic states (144 atoms): 777 s on 32 vCPUs (Intel Xeon).", "r²SCAN relaxation of the perfect supercell, and band edges in the primitive cell, in our DFT code (144 atoms): 10 s on 32 vCPUs (AMD EPYC)."]}